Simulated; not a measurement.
{"material": "amorphous SiO₂/largely crystalline HfO₂ with an oxide layer of 75% Mg and 25% W", "family": "dipole layers between amorphous silica and largely crystalline hafnia", "design": {"dopant": "Mg", "codopant": "W", "share": 25}, "added_cations_1e14_per_cm2": {"Mg": 5.44, "W": 1.81}, "method": "Learned potentials made this structure. NEP89 quenched the two films, and PET-MAD relaxed them, and then, with every mass set to 25 u, melted the middle of the stack at 5000 K, held it at 3200 K for 4.5 ps, cooled it to 1400 K in 9 ps and then to 100 K, and relaxed it. r²SCAN at 500 eV (PAW, Γ point, dipole correction) then relaxed it for up to 12 steps, towards 0.12 eV/Å. Atoms tagged 0 stayed where the potentials put them, and those tagged 2 moved as one body. The undoped stacks' and crystalline oxides' values were calculated beforehand in the DFT code, with the same PAW files. A threshold shift is the vacuum step of a blank, which is the same stack with a layer of HfO₂, less this stack's.", "check_against_measurements": "This method missed its check: for six elements, differences between mean shifts were 0.32 V off, where 0.25 was allowed and predicting no change gives 0.44. That supports a large change's direction, and not its size. The other quantities are unchecked. No measured shift was compared for W.", "limits": "There is no silicon channel, gate metal or fixed charge, and the layer was put at the interface by hand. The potentials have no explicit long-range electrostatics. PET-MAD's energies favour large dipoles more than r²SCAN's do, so it probably exaggerates differences between layers. The slab's free faces can set its gap. The melt's height is fixed by an assumed volume for each oxide, which the added thickness mostly repeats.", "note": "This is one small glass. Its step scatters from glass to glass by 0.6 to 1.2 V, depending on the layer, so only the mean of many is a prediction. A state's shares are as the DFT code divides it among the atoms, and another division would give other shares.", "zero_of_the_shifts": "The blank only adds HfO₂ to HfO₂, which should shift nothing, yet its vacuum step lies 0.26 ± 0.05 V from that of the stack with no layer, for an unknown cause. So the zero of these shifts is unsure by about that much, and those from the blank were mostly more negative than the measured ones. This layer's mean shift is negative from the blank and positive from the stack with no layer, so the calculation doesn't show which way it moves a threshold.", "threshold_shift_of_all_cells_V": {"mean": -0.252, "standard_error": 0.067, "cells": 127, "mean_from_the_stack_with_no_layer": 0.016}, "r2SCAN": {"vacuum_step_hafnia_less_silica_eV": -0.153, "slab_gap_eV": 3.148, "highest_filled_state_shares": {"O": 0.94, "Si": 0.0, "Hf": 0.04, "Mg": 0.01, "W": 0.0}, "lowest_empty_state_shares": {"O": 0.39, "Si": 0.02, "Hf": 0.04, "Mg": 0.01, "W": 0.55}, "threshold_shift_V": -1.474, "largest_force_left_eV_per_angstrom": 0.096, "dopants": {"Mg": {"effective_coordination_number": 4.32, "oxygen_bond_angstrom": 2.025, "share_of_its_oxygens_on_Si": 0.19, "share_of_its_oxygens_on_Hf": 0.67}, "W": {"effective_coordination_number": 4.8, "oxygen_bond_angstrom": 1.859, "share_of_its_oxygens_on_Si": 0.2, "share_of_its_oxygens_on_Hf": 0.5}}, "Si_O_Si_bridges": 45, "oxygens_on_one_Si": 6, "O_O_bonds": 0}, "structure_from_the_learned_potentials": {"cell_angstrom": [10.5, 10.5, 29.0], "elements": "O O O Si O Si Si Si O O O O O O Si O Si Si O O O O O O Si O Si O O Si Si Si O Si O O O Si Si O O O O O O O O Si O O O Si O Si O O O O O O Si O Si O Si O Si O Si O Si O O O O O O O Hf O O O O O O Hf Hf Hf O Hf O Hf O O Hf O O O O O O O O O O Hf O O Hf O O O O Hf O Hf Hf O O O O Hf O Hf O O Hf O O O Hf Hf O O Hf Hf Hf Hf O Hf Hf O O Hf Mg O O O Mg Mg Mg W O Mg W O O O Mg O O O O O", "tags": "10100011111111100111100011000101010111110011101110101110000000100111000011211211212212221111122212121121122211221111222221211221111121222221222111111111111111111111", "positions_angstrom": [[6.834, 5.031, 11.728], [4.009, 0.845, 5.865], [4.156, 1.251, 11.087], [4.506, 9.771, 5.98], [3.148, 3.468, 6.332], [2.521, 4.906, 6.928], [4.233, 6.403, 9.162], [9.259, 2.955, 9.296], [5.336, 10.153, 12.634], [0.14, 5.723, 13.392], [6.839, 2.687, 12.628], [0.566, 7.701, 10.145], [2.134, 6.76, 11.896], [9.145, 7.748, 12.596], [4.131, 0.79, 12.679], [4.399, 2.02, 8.225], [7.486, 9.611, 6.171], [4.271, 2.339, 9.852], [1.41, 1.502, 11.535], [2.876, 3.137, 10.018], [7.724, 9.88, 12.146], [7.993, 0.663, 6.03], [10.472, 0.589, 6.414], [8.596, 8.468, 5.757], [6.229, 9.309, 11.568], [4.945, 5.944, 13.271], [9.773, 7.464, 6.313], [3.448, 8.718, 5.268], [9.188, 4.302, 8.442], [1.546, 10.468, 11.984], [3.411, 1.947, 6.927], [9.424, 6.775, 13.854], [0.634, 7.739, 5.423], [1.455, 2.9, 10.734], [2.069, 1.305, 7.585], [2.276, 9.379, 11.012], [10.126, 7.397, 15.163], [9.17, 9.12, 11.789], [1.532, 5.397, 12.597], [8.251, 3.084, 10.522], [2.666, 6.396, 6.22], [0.243, 10.16, 8.81], [8.94, 8.943, 10.184], [4.66, 5.751, 10.579], [1.109, 4.227, 11.569], [9.349, 5.873, 6.24], [5.95, 9.708, 10.016], [2.064, 7.811, 10.673], [3.089, 7.501, 9.467], [8.902, 1.745, 8.308], [5.632, 3.159, 10.19], [9.834, 4.478, 6.953], [6.132, 7.704, 11.746], [6.842, 3.436, 11.218], [0.289, 2.73, 9.664], [1.863, 9.152, 7.109], [10.144, 7.732, 7.889], [6.03, 9.548, 5.398], [9.42, 3.087, 6.148], [0.948, 4.583, 7.102], [9.185, 1.55, 6.708], [3.348, 5.159, 8.286], [5.615, 6.156, 11.84], [7.209, 9.273, 7.734], [2.166, 7.961, 5.994], [4.403, 1.889, 13.803], [10.198, 8.665, 9.191], [8.064, 6.03, 14.278], [1.078, 0.036, 7.47], [4.611, 9.432, 7.577], [5.838, 8.989, 8.532], [5.655, 7.423, 8.92], [3.786, 6.572, 18.663], [1.045, 1.357, 15.332], [1.728, 4.284, 23.679], [3.893, 9.473, 16.622], [6.402, 6.516, 17.643], [4.166, 0.774, 23.729], [5.18, 2.374, 15.631], [0.442, 4.464, 20.082], [1.763, 2.537, 21.722], [9.124, 1.217, 16.431], [1.726, 0.784, 23.676], [6.979, 7.778, 23.68], [0.551, 0.72, 20.106], [5.604, 4.278, 22.206], [0.356, 4.28, 22.204], [8.272, 6.027, 23.304], [3.042, 4.108, 19.456], [6.898, 2.582, 19.53], [8.05, 4.589, 19.32], [2.235, 5.899, 19.593], [9.171, 5.632, 17.105], [4.169, 4.276, 23.73], [5.604, 0.776, 22.207], [9.417, 0.779, 23.732], [8.677, 1.995, 19.174], [1.765, 9.528, 21.722], [8.616, 9.948, 18.353], [9.42, 4.278, 23.729], [1.111, 10.02, 17.775], [4.773, 6.819, 15.734], [9.735, 2.531, 21.914], [8.514, 3.497, 15.136], [6.581, 1.005, 15.226], [8.27, 9.526, 23.305], [9.74, 9.532, 21.916], [4.487, 2.526, 21.916], [7.309, 9.163, 19.612], [2.383, 6.271, 15.482], [7.014, 6.029, 21.72], [9.738, 6.029, 21.91], [1.006, 5.951, 17.99], [9.604, 5.786, 19.044], [5.817, 7.81, 20.094], [0.453, 5.788, 16.073], [8.269, 2.528, 23.306], [4.489, 9.525, 21.914], [7.015, 9.523, 21.723], [6.979, 4.28, 23.676], [1.728, 7.777, 23.673], [4.508, 0.393, 18.225], [1.765, 6.025, 21.717], [10.066, 0.87, 18.287], [0.532, 3.844, 15.492], [4.489, 6.026, 21.913], [0.353, 0.782, 22.206], [5.99, 0.712, 20.002], [3.076, 1.045, 19.474], [5.693, 4.215, 20.098], [1.862, 9.544, 19.573], [1.859, 2.624, 19.647], [9.42, 7.777, 23.726], [8.336, 7.317, 19.565], [0.356, 7.778, 22.201], [5.607, 7.776, 22.206], [3.02, 6.026, 23.302], [3.019, 2.528, 23.305], [4.169, 7.776, 23.73], [6.538, 5.968, 19.54], [3.02, 9.525, 23.304], [7.012, 2.527, 21.724], [6.976, 0.777, 23.676], [4.74, 7.885, 17.551], [7.347, 0.386, 16.935], [2.722, 4.806, 13.489], [3.597, 1.51, 16.692], [3.576, 3.978, 15.914], [2.26, 10.453, 16.141], [7.266, 4.297, 13.788], [7.388, 5.615, 16.171], [3.932, 5.461, 14.892], [0.904, 2.435, 17.93], [7.363, 1.0, 13.451], [9.861, 2.265, 15.123], [2.706, 0.061, 13.138], [5.867, 4.316, 15.209], [9.344, 1.502, 13.616], [2.046, 2.793, 16.321], [0.026, 9.91, 12.21], [3.7, 9.135, 19.07], [6.138, 9.479, 17.924], [6.035, 1.932, 17.693], [0.934, 7.732, 20.019]]}, "structure_after_r2SCAN": {"cell_angstrom": [10.5, 10.5, 29.0], "elements": "O O O Si O Si Si Si O O O O O O Si O Si Si O O O O O O Si O Si O O Si Si Si O Si O O O Si Si O O O O O O O O Si O O O Si O Si O O O O O O Si O Si O Si O Si O Si O Si O O O O O O O Hf O O O O O O Hf Hf Hf O Hf O Hf O O Hf O O O O O O O O O O Hf O O Hf O O O O Hf O Hf Hf O O O O Hf O Hf O O Hf O O O Hf Hf O O Hf Hf Hf Hf O Hf Hf O O Hf Mg O O O Mg Mg Mg W O Mg W O O O Mg O O O O O", "tags": "10100011111111100111100011000101010111110011101110101110000000100111000011211211212212221111122212121121122211221111222221211221111121222221222111111111111111111111", "positions_angstrom": [[6.955, 5.026, 11.594], [4.009, 0.845, 5.865], [4.212, 1.238, 11.066], [4.506, 9.771, 5.98], [3.148, 3.468, 6.332], [2.521, 4.906, 6.928], [4.248, 6.397, 9.167], [9.332, 2.946, 9.282], [5.3, 10.054, 12.598], [0.221, 5.714, 13.367], [6.901, 2.691, 12.591], [0.596, 7.695, 10.125], [2.181, 6.815, 11.899], [9.218, 7.763, 12.585], [4.169, 0.755, 12.652], [4.399, 2.02, 8.225], [7.486, 9.611, 6.171], [4.337, 2.336, 9.852], [1.434, 1.557, 11.502], [2.966, 3.168, 10.04], [7.737, 9.867, 12.125], [7.993, 0.663, 6.03], [10.472, 0.589, 6.414], [8.596, 8.468, 5.757], [6.25, 9.271, 11.555], [5.101, 5.802, 13.219], [9.773, 7.464, 6.313], [3.448, 8.718, 5.268], [9.188, 4.302, 8.442], [1.559, 10.513, 11.929], [3.411, 1.947, 6.927], [9.507, 6.772, 13.828], [0.634, 7.739, 5.423], [1.511, 2.947, 10.686], [2.069, 1.305, 7.585], [2.28, 9.428, 10.935], [10.219, 7.39, 15.128], [9.191, 9.124, 11.766], [1.603, 5.41, 12.544], [8.377, 3.032, 10.548], [2.666, 6.396, 6.22], [0.243, 10.16, 8.81], [8.942, 8.914, 10.167], [4.702, 5.718, 10.555], [1.129, 4.299, 11.463], [9.349, 5.873, 6.24], [5.967, 9.7, 10.008], [2.089, 7.844, 10.662], [3.114, 7.501, 9.465], [8.902, 1.745, 8.308], [5.74, 3.109, 10.136], [9.834, 4.478, 6.953], [6.198, 7.663, 11.707], [6.94, 3.416, 11.172], [0.389, 2.751, 9.559], [1.863, 9.152, 7.109], [10.144, 7.732, 7.889], [6.03, 9.548, 5.398], [9.42, 3.087, 6.148], [0.948, 4.583, 7.102], [9.185, 1.55, 6.708], [3.348, 5.159, 8.286], [5.712, 6.104, 11.781], [7.209, 9.273, 7.734], [2.166, 7.961, 5.994], [4.482, 1.843, 13.765], [10.211, 8.66, 9.193], [8.158, 5.999, 14.231], [1.078, 0.036, 7.47], [4.611, 9.432, 7.577], [5.838, 8.989, 8.532], [5.655, 7.423, 8.92], [3.905, 6.422, 18.58], [1.126, 1.276, 15.253], [1.872, 4.12, 23.582], [3.993, 9.363, 16.545], [6.512, 6.399, 17.567], [4.311, 0.61, 23.632], [5.292, 2.302, 15.611], [0.578, 4.304, 19.985], [1.907, 2.373, 21.625], [9.202, 1.164, 16.362], [1.871, 0.619, 23.578], [7.124, 7.614, 23.582], [0.657, 0.548, 20.002], [5.749, 4.114, 22.108], [0.5, 4.116, 22.106], [8.417, 5.863, 23.206], [3.153, 3.931, 19.307], [7.032, 2.432, 19.445], [8.19, 4.443, 19.172], [2.368, 5.723, 19.491], [9.293, 5.575, 17.021], [4.314, 4.112, 23.632], [5.748, 0.612, 22.109], [9.562, 0.615, 23.634], [8.804, 1.811, 19.139], [1.909, 9.364, 21.624], [8.719, 9.791, 18.215], [9.564, 4.114, 23.632], [1.214, 9.86, 17.678], [4.858, 6.714, 15.666], [9.88, 2.367, 21.816], [8.615, 3.454, 15.081], [6.666, 0.928, 15.142], [8.415, 9.362, 23.208], [9.885, 9.368, 21.818], [4.632, 2.362, 21.819], [7.423, 9.032, 19.511], [2.467, 6.206, 15.357], [7.159, 5.865, 21.623], [9.883, 5.865, 21.813], [1.143, 5.792, 17.883], [9.745, 5.662, 18.958], [5.948, 7.669, 19.979], [0.547, 5.726, 15.981], [8.414, 2.364, 23.209], [4.634, 9.361, 21.816], [7.16, 9.359, 21.625], [7.123, 4.116, 23.579], [1.873, 7.613, 23.576], [4.607, 0.262, 18.135], [1.91, 5.861, 21.62], [10.166, 0.711, 18.185], [0.642, 3.775, 15.422], [4.634, 5.862, 21.816], [0.498, 0.618, 22.109], [6.127, 0.553, 19.904], [3.181, 0.887, 19.39], [5.836, 4.064, 20.001], [1.969, 9.386, 19.475], [1.957, 2.47, 19.549], [9.565, 7.612, 23.628], [8.468, 7.179, 19.475], [0.5, 7.614, 22.104], [5.752, 7.612, 22.109], [3.164, 5.862, 23.204], [3.164, 2.364, 23.207], [4.314, 7.612, 23.632], [6.683, 5.821, 19.448], [3.165, 9.361, 23.206], [7.157, 2.363, 21.626], [7.12, 0.613, 23.579], [4.851, 7.768, 17.494], [7.446, 0.251, 16.818], [2.812, 4.758, 13.365], [3.694, 1.412, 16.619], [3.657, 3.895, 15.826], [2.361, 10.35, 16.061], [7.342, 4.276, 13.751], [7.508, 5.498, 16.13], [4.012, 5.379, 14.817], [0.994, 2.285, 17.836], [7.482, 1.019, 13.405], [9.959, 2.215, 15.064], [2.716, 0.068, 13.084], [5.988, 4.225, 15.197], [9.441, 1.48, 13.54], [2.144, 2.694, 16.251], [0.04, 9.945, 12.131], [3.81, 8.992, 18.982], [6.244, 9.353, 17.834], [6.148, 1.812, 17.606], [1.05, 7.558, 19.915]]}, "run_times": ["melt and quench of 2 cells with the learned potential PET-MAD, 64 runs (164 atoms): 1,999 to 5,488 s each on 4 vCPUs (AMD EPYC, Intel Xeon).", "r²SCAN relaxation, 128 runs (164 atoms): 104 to 896 s each on 16 vCPUs (AMD EPYC, Intel Xeon).", "HSE06 single point, 4 runs (164 atoms): 408 to 715 s each on 16 vCPUs (AMD EPYC, Intel Xeon)."]}